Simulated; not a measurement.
{"formula": "La2CuRhO6", "space_group": "P-1", "property": "orbital make-up of the electronic states", "method": {"name": "r²SCAN+U (U = 3 eV on Cu), with Löwdin's projections of the states", "program": "our DFT code", "known_error": "In our tests on eleven compounds of Cr to Ni, VASP's U, which acts on other orbitals than our DFT code's, gave the d states 1 to 9 points more of the valence edge, in one made the lowest empty state another band's, and moved the d states' centre up by up to 0.4 eV and the anion's p down by up to 0.6 in the five where those were compared, while another choice of orbitals often changes a share by 10 to 60% of itself."}, "notes": ["Our DFT code projects the states on free atoms' orbitals, made orthogonal by Löwdin's method, and our own script averages over energy, so counts and shares are approximate.", "A shell's centre is the mean energy of the middle 80% of its filled states, over all its element's atoms, and its marks are the means around their 10% and 90% points. Its count includes its share of the bonds, so a formally empty shell has one too.", "What a shell has below the lowest energy that is counted, as in the 2s bands of N, O and F, is left out, so its count can be short.", "Energies are from the Fermi level, and states are counted down to −12 eV. A shell may have gaps between its marks, so its centre is a mean and needn't be a level. Weight in a distant band can pull a mark far out, and the centre too.", "The U lowers the filled states of the shell that it acts on and raises the empty ones, so these figures depend on its size.", "Densities of states are of both spins, and are converged to about 5%, except beside narrow peaks and in dips. Those at the Fermi level are averaged over about 0.1 eV, so beside a steep edge they take in its tail.", "The rest of the states lies in shells that aren't named, such as most elements' outer s, or in no orbital, as between the atoms. Most metals' empty p shells aren't projected on, so their neighbours' counts and shares take in part of that weight.", "The d shell of La is wide enough to take in part of the neighbours' states, so its weight in the filled states and at the Fermi level can be too high.", "The f shell of La is empty in the free atom, so its count is mixed in from other states, and its weight in the filled states and at the Fermi level depends much on the projection.", "The remaining notes are on the crystal's structure and ground state.", "r²SCAN+U can choose the wrong magnetic order, or give one to a crystal that really has none.", "With a U, an order of the d orbitals can distort a crystal far more than it really does."], "caution": "The crystal's structure or ground state is in some doubt; see the notes after the results.", "values": {"filled_shells": {"La 5d": {"electrons_per_atom": 1.1, "centre_eV": -3.65, "lower_mark_eV": -5.8, "upper_mark_eV": -1.3}, "La 4f": {"electrons_per_atom": 0.2, "centre_eV": -2.73, "lower_mark_eV": -5.1, "upper_mark_eV": -0.9}, "Cu 3d": {"electrons_per_atom": 9.2, "centre_eV": -4.04, "lower_mark_eV": -6.0, "upper_mark_eV": -1.7}, "Rh 4d": {"electrons_per_atom": 7.0, "centre_eV": -3.38, "lower_mark_eV": -6.1, "upper_mark_eV": -0.3}, "O 2p": {"electrons_per_atom": 4.9, "centre_eV": -3.29, "lower_mark_eV": -5.8, "upper_mark_eV": -1.2}}, "states_at_the_fermi_level_per_eV_per_atom": 0.12, "mean_states_per_eV_per_atom_in_ranges_from_the_fermi_level": {"−1.5 to 0 eV": 0.49, "−0.3 to 0 eV": 0.38, "0 to 0.3 eV": 0.2, "0 to 1.5 eV": 0.13}, "shares_at_the_fermi_level_percent": {"Rh 4d": 51, "O 2p": 38, "Cu 3d": 4, "La 5d": 3, "La 4f": 1, "the rest": 3}, "states_at_the_fermi_level_per_eV_per_atom_of_its_element": {"La 5d": 0.021, "La 4f": 0.006, "Cu 3d": 0.047, "Rh 4d": 0.63, "O 2p": 0.079}}, "structure": {"cell": {"a": 5.409, "b": 5.517, "c": 5.555, "alpha": 60.35, "beta": 63.63, "gamma": 62.89}, "sites": [["La", "2i", 0.2545, 0.2492, 0.2429], ["Cu", "1a", 0, 0, 0], ["Rh", "1h", 0.5, 0.5, 0.5], ["O", "2i", 0.1629, 0.3335, 0.7631], ["O", "2i", 0.2825, 0.8131, 0.6591], ["O", "2i", 0.3283, 0.7594, 0.1712]], "relaxed_in": "r²SCAN+U (U = 3 eV on Cu)", "starting_structure": "a calculated one from the Alexandria database"}, "ground_state": {"method": "r²SCAN+U", "program": "our DFT code", "energy_above_hull_meV_per_atom": 17, "magnetic_order": "ferromagnetic"}, "notes_on_the_results": {"notes": ["Within 1.5 eV of the Fermi level the density of states, per eV and atom and averaged over about 0.1 eV, is highest (0.77) at −0.40 eV. It stays above half of that from −1.28 to −0.12 eV. Unaveraged, it is under 0.002, as in a gap or a very light band, from about +0.43 to +0.73 eV.", "The remaining notes are on the crystal's structure and ground state.", "The crystal's relaxation began in space group R-3 with 10 atoms in the primitive cell, and didn't keep that symmetry.", "Another structure of this formula, one built by analogy with a form of La₂CuSnO₆, in space group P2_1/m, lies 16 meV per atom below the crystal.", "The electrons with a U may settle in several states, and this is the lowest that a search found in this cell.", "The crystal comes out as a metal with its U, which suits insulators: a U favours moments, and an order of charges or orbitals that would open a gap can be missed.", "The ground state leaves out spin–orbit coupling, which is strong on Rh, and can change or remove the moments, and with them the order and any gap."]}, "run_times": {"this_property": ["Our DFT code, r²SCAN+U single point with density of states (40 atoms, 126 k-points, 720-point k-mesh for the density of states, spin-polarised): 18 min on 16 vCPUs (AMD EPYC)."]}}